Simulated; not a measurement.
{"formula": "Ag5InSn", "space_group": "P4/mmm", "property": "Mössbauer parameters", "of": {"nucleus": "119Sn"}, "method": {"name": "r²SCAN", "program": "dft", "known_error": "In our tests its isomer shifts missed 27 measured ones by 0.12 mm/s on average, and its splittings were typically a quarter off, and too large for tin(II)."}, "notes": ["The parameters are for atoms at rest. Velocities are for the γ ray of 23.87 keV. The splitting has the sign of eQVzz, for the excited level's tabulated quadrupole moment Q of −132 mb (Stone, IAEA, INDC(NDS)-0833, 2021).", "The isomer shift is against CaSnO₃ or SnO₂, from the density at the nucleus by a straight line that is fitted to the measured shifts of 27 sites. How well it ranks similar crystals hasn't been tested.", "Spin–orbit coupling is left out, which can move the gradients at and beside In and Sn. In our tests it moved some heavy elements' by next to nothing, and Bi's in Bi₂Se₃ by over half.", "The remaining notes are on the crystal's structure and ground state.", "r²SCAN puts grey tin, the reference for Sn, about 0.1 eV per atom too far below white tin, the metal (against the real difference in Mehl et al., arXiv:2010.07168). So a metal's formation energy can be about 0.1 eV too high for each Sn atom, as our fit to measured intermetallics also finds, with a wide scatter. That changes its energy above the hull only where elemental Sn is a competing phase."], "caution": "The crystal's structure or ground state is in some doubt; see the notes after the results.", "values": {"sites": {"Sn": {"isomer_shift_mm_per_s": 2.02, "quadrupole_splitting_mm_per_s": -0.32, "Vzz_1e21_V_per_m2": 3.81, "asymmetry": 0, "Vzz_axis": "along c"}}}, "structure": {"cell": {"a": 4.34, "c": 7.516}, "sites": [["Ag", "1a", 0, 0, 0], ["Ag", "4i", 0, 0.5, 0.2604], ["In", "1c", 0.5, 0.5, 0], ["Sn", "1b", 0, 0, 0.5]], "relaxed_in": "r²SCAN", "starting_structure": "a calculated one from the Alexandria database"}, "ground_state": {"method": "r²SCAN", "program": "dft", "energy_above_hull_meV_per_atom": 97, "magnetic_order": "none"}, "notes_on_the_results": {"notes": ["At Sn, a coarser mesh of k-points changes the quadrupole splitting by 0.07 mm/s.", "By Löwdin's projections, Sn's valence shell holds 1.63 s and 3.24 p electrons, of which the p orbital along the axis of Vzz holds 1.07 electrons, and the two across it 1.08 each on average. These counts move charge from anions to cations, so they compare only between sites with like neighbours, and to about 0.03 electron. In our tests an imbalance of under 0.2 electron followed the gradient poorly. In a few test crystals an s electron was worth about +3.6 mm/s of shift, and a p electron −0.4.", "The remaining notes are on the crystal's structure and ground state.", "Another structure of this formula, one from Alexandria in space group C2/c, lies 53 meV per atom below the crystal."]}, "run_times": {"this_property": ["r²SCAN single point with electric field gradients (7 atoms, 2,744 k-points): 18 s on 16 vCPUs (Intel Xeon).", "r²SCAN single point with electric field gradients (7 atoms, 1,440 k-points): 38 s on 4 vCPUs (Intel Xeon).", "r²SCAN single point (7 atoms, 640 k-points): 35 s on 4 vCPUs (Intel Xeon).", "Together these used 9.7 vCPU-minutes."]}}